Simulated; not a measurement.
{"formula": "CrRh3Ga2", "space_group": "Cmmm", "property": "magnetic ground state among collinear orders", "method": {"name": "r²SCAN", "program": "dft", "known_error": "On metals of V to Ni other than oxides and halides in our tests, it told rightly whether a magnet has a net moment or is an antiferromagnet in 82 of 96, made strong magnets' net moments 14% too large on average, and gave moments to 13 of 22 that have no magnetic order. Its competing phases and elements may have used any of our builds. Put on one zero, their energies agreed within 0.13 meV per atom in nine of ten, but about one magnetic run in fifty ended in another state."}, "notes": ["The moments are spins alone, and a site's is that within a sphere whose radius is about 0.4 of its atom's shortest bond.", "r²SCAN puts the magnetic metals Cr, Fe and Co too low in energy beside many of their compounds, so one that has been made can seem unstable, most of all where that element is among its competing phases.", "Plain r²SCAN's moments in the antiferromagnetic metals that we tested were about right where the measured ones are large, but 1 to 2 μB too high where those are about 2 μB or less. Plain r²SCAN also gives moments, small or large, to many metals that have no magnetic order."], "caution": "Some of these results are doubtful; see the notes after them.", "values": {"magnetic_order": "antiferromagnetic", "kind_of_order_is_decided_in_this_method": true, "net_moment_μB_per_formula_unit": 0.0, "site_moments_μB": {"Cr": [3.1, -3.1]}, "list_of_orders": [{"order": "the ground state's order (spins opposed in all of the Cr–Cr pairs at 3.00 Å, 1/3 at 4.27 Å, none at 6.00 Å and all at 6.04 Å)", "energy_meV_per_magnetic_atom": -15.6}, {"order": "spins opposed in half of the Cr–Cr pairs at 3.00 Å, 2/3 at 4.27 Å, all at 6.00 Å and all at 6.04 Å", "energy_meV_per_magnetic_atom": -13.2}, {"order": "spins opposed in all of the Cr–Cr pairs at 3.00 Å, 1/3 at 4.27 Å, all at 6.00 Å and all at 6.04 Å", "energy_meV_per_magnetic_atom": -12.9}, {"order": "spins opposed in all of the Cr–Cr pairs at 3.00 Å, none at 4.27 Å, all at 6.00 Å and none at 6.04 Å", "energy_meV_per_magnetic_atom": -5.8}, {"order": "parallel spins", "energy_meV_per_magnetic_atom": 0}]}, "structure": {"cell": {"a": 4.248, "b": 12.724, "c": 6.057}, "sites": [["Cr", "4i", 0, 0.1697, 0], ["Rh", "4k", 0, 0, 0.2544], ["Rh", "8n", 0, 0.3362, 0.2589], ["Ga", "2b", 0.5, 0, 0], ["Ga", "2c", 0.5, 0, 0.5], ["Ga", "4j", 0, 0.168, 0.5]], "relaxed_in": "r²SCAN", "starting_structure": "a calculated one from the Alexandria database"}, "ground_state": {"method": "r²SCAN", "program": "dft", "energy_above_hull_meV_per_atom": 27}, "notes_on_the_results": {"notes": ["By their coarse meshes of k-points, the list's energies can be several meV off.", "The crystal lies 27 meV per atom above another structure of this formula, one built by analogy with a form of TmRh₃Ga₂, in space group P-3m1.", "Spins are opposed in all of the Cr–Cr pairs at 2.95 Å and in none at 4.25 Å. The spins form alternating (010) layers, 2.0 to 4.3 Å apart.", "This is the lowest state found from 13 collinear starts. The list's distances and energies, per Cr, are from rougher runs with fewer k-points, on the structure relaxed from parallel spins. With the two compared states relaxed and with the full k-points, this state lies 26 meV per Cr below parallel spins. The list leaves out further states, from −5.7 up."]}}